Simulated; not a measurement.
{"material": "amorphous Sc₂O₃", "defect": "P in place of Sc", "method": "These results are calculated by density functional theory, in the hybrid HSE06 unless a key names another functional. The film is modelled by 6 periodic cells, with no surface, which were chosen from 11 for a low energy and a wide gap. First the learned potential PET-MAD-S 1.6 quenched them from the melt at about 300 K/ps, with springs to keep hot anions from pairing. r²SCAN then aged each by keeping whichever of over 100 local disturbances lowered it, and r²SCAN+rVV10 relaxed it to zero stress. Plain r²SCAN then relaxed its atoms once more. Each site is a random Sc atom of a cell. The film only relaxes about the defect, and isn't melted or annealed with it, so an impurity that was there during growth may be bonded otherwise. Our plane-wave PAW DFT code relaxed each charge at fixed volume and spin, first in r²SCAN (500 eV) from distorted starts and from the neighbouring charges' structures, and then in HSE06 (450 eV) from the best of those, at Γ. Spin–orbit coupling and zero-point motion are left out. Charged cells have Kumagai and Oba's correction, and vertical levels that of Gake et al., both in our own code, with the film's dielectric constants from perturbation theory in r²SCAN, at Γ in one to three of its cells.", "known_error": "In our tests, mostly on vacancies, H and main-group guests in oxides and nitrides, a site's thermodynamic level in HSE06 moved by 0.05 eV in VASP at the same structures (root mean square), by 0.2 in a cell four times as large, and by 0.2 with 60% more starts, which moved a mean of six sites by 0.1. Most hardly moved, and a few by 1 eV or more. Those starts moved HSE06's vertical levels by 0.4 eV, and formation energies in both HSE06 and r²SCAN by 0.2, apart from two sites in Si₃N₄. Where we compared them, HSE06's gaps of such cells lay from about 1.5 eV under measured ones (SiO₂ and AlN) to about 1 over (Nb₂O₅), so whether a level near an edge is in a real film's gap isn't settled.", "check_against_measurements": "In HSE06, eleven vertical levels in amorphous oxides were 0.9 eV from measured absorption, photoemission and detrapping energies (root mean square), which misses our bar of 0.6, though an absorption also has the attraction that these leave out. The error in a change was 1.2 eV, against 2.1 for predicting none. HSE06's thermodynamic levels in two silicate glasses failed against redox potentials in melts: under 80% of pairs were in order, and changes were worse than predicting none. A melt compensates each charge and these cells don't, and the errors follow the defect's charge, by about 1 eV for each unit.", "definitions": "A level is the Fermi level at which two relaxed charges are equal in energy, whatever barrier lies between them. A vertical level keeps the atoms of its first charge, and has no attraction between electron and hole. Each method's edges are its own highest filled and lowest empty levels of the same cell with nothing added. They can be tail states, and they and the film's own traps can lie on the miscoordinated atoms that a fast quench leaves. U is the level at which a charge gains an electron less that at which it loses one. It is given only at sites where every carrier is on or beside the defect, and the spin on the P changes in both steps with no bond between anions made or broken, so its mean needn't be the difference of the mean levels. A carrier counts as spread if under about half of it lies in a sphere of 15 atoms' volume. So small a cell can't hold a shallow, hydrogen-like state. A state with no unpaired electron is spin-restricted. Each method has its own state of each charge, which is the lowest that it found, except that one with a spread carrier has to be 0.7 eV lower to count, and one with a carrier trapped elsewhere 0.5 eV. Charges that weren't tried can be lower, as the film itself can trap further carriers. A bond is any contact within 0.45 Å of the covalent radii's sum that no third atom bridges at over 80°. Formation energies have the Fermi level at the method's own valence edge, and exchange atoms with black P and hcp Sc. They leave out what the glass itself gained, where undoing the defect shows a gain. If the P held all the change, its formal valence would be the charge plus 3. An atom's spin or share is that in its Voronoi cell.", "charges_tried": ["+2", "+1", "0", "−1"], "site": "6 of 6", "place_angstrom": [10.22, 4.27, 10.02], "bonds_of_the_Sc_that_was_there_in_r2scan": "O at 2.06, O at 2.09, O at 2.16, O at 2.20, O at 2.20, O at 2.39, O at 2.51 Å", "the_host_cells_atoms_by_number_of_bonds_in_r2scan": {"O": {"3": 11, "4": 47, "5": 5}, "Sc": {"5": 11, "6": 26, "7": 5}}, "structure_before_relaxing_made_from_the_r2scan_host": {"lattice_angstrom": [[10.749, 0.004, 0.119], [0.006, 10.828, -0.389], [0.119, -0.389, 11.073]], "positions_angstrom": {"O1": [7.87, 3.09, 1.65], "O2": [8.05, 6.37, 4.39], "O3": [10.41, 5.9, 5.78], "O4": [9.61, 8.1, 2.52], "O5": [0.47, 0.42, 10.65], "O6": [5.82, 0.09, 9.94], "O7": [10.68, 8.54, 6.09], "O8": [8.49, 8.98, 4.66], "O9": [9.65, 0.44, 4.93], "O10": [7.33, 9.63, 2.13], "O11": [8.49, 6.71, 7.61], "O12": [3.04, 10.02, 10.82], "O13": [5.06, 10.69, 5.31], "O14": [1.41, 7.15, 3.74], "O15": [2.46, 1.36, 5.03], "O16": [10.0, 0.78, 2.23], "O17": [8.26, 1.19, 7.16], "O18": [8.86, 2.32, 9.85], "O19": [8.72, 3.81, 4.57], "O20": [0.76, 10.02, 3.03], "O21": [8.19, 4.95, 10.36], "O22": [0.47, 8.38, 8.57], "O23": [3.87, 9.91, 2.3], "O24": [2.87, 8.77, 5.28], "O25": [8.31, 9.67, 8.05], "O26": [4.74, 6.94, 1.35], "O27": [3.66, 5.22, 3.93], "O28": [5.63, 8.47, 4.0], "O29": [10.45, 9.1, -0.01], "O30": [10.24, 5.45, 3.1], "O31": [7.9, 7.93, 10.43], "O32": [3.59, 4.81, 8.78], "O33": [10.65, 6.36, 0.24], "O34": [5.71, 0.81, 1.76], "O35": [0.77, 2.86, 8.81], "O36": [5.37, 4.53, 0.22], "O37": [4.52, 6.53, 6.08], "O38": [5.31, 8.5, 7.76], "O39": [2.96, -0.4, 8.24], "O40": [6.33, 2.83, 9.13], "O41": [6.06, 6.21, 9.04], "O42": [3.1, 2.01, 10.81], "O43": [4.62, 3.0, 5.43], "O44": [2.4, 5.02, 1.35], "O45": [8.42, 0.02, 10.83], "O46": [0.68, 5.55, 8.78], "O47": [0.11, 0.12, 7.93], "O48": [1.96, 4.44, 5.77], "O49": [3.23, 2.32, 8.07], "O50": [1.15, 3.18, 3.33], "O51": [1.83, 8.14, 1.21], "O52": [6.68, 4.62, 6.57], "O53": [9.13, 4.09, 7.77], "O54": [2.13, 7.05, 7.15], "O55": [10.56, 2.51, 5.88], "O56": [5.52, 8.52, 10.67], "O57": [10.68, 3.56, 0.59], "O58": [6.91, 1.3, 4.12], "O59": [7.58, 6.55, 1.63], "O60": [3.23, 7.63, 9.7], "O61": [6.18, 4.54, 3.26], "O62": [4.07, 2.88, 2.43], "O63": [1.91, 1.2, 2.07], "Sc64": [10.06, 7.41, 4.41], "Sc65": [0.09, 4.18, 4.66], "Sc66": [9.51, 1.89, 0.65], "Sc67": [7.46, 0.83, 9.07], "Sc68": [2.32, 8.95, 3.33], "Sc69": [8.28, 4.92, 2.87], "Sc70": [6.18, 2.53, 2.78], "Sc71": [9.14, 7.6, 0.65], "Sc72": [4.33, 9.62, 9.21], "Sc73": [4.37, 3.19, 9.66], "Sc74": [5.67, 10.42, 3.31], "Sc75": [9.24, 10.09, 2.96], "Sc76": [8.39, 1.95, 5.29], "Sc77": [3.9, 1.34, 6.37], "Sc78": [4.17, 6.64, 8.16], "Sc79": [3.02, 3.25, 4.24], "Sc80": [0.97, 10.42, 0.84], "Sc81": [5.35, 4.88, 5.12], "Sc82": [6.25, 6.8, 0.02], "Sc83": [10.0, 2.2, 7.77], "Sc84": [7.33, 7.86, 3.26], "Sc85": [7.17, 3.7, -0.13], "Sc86": [0.98, 6.3, 1.9], "Sc87": [4.82, 8.74, 5.77], "Sc88": [7.22, 7.95, 8.52], "Sc89": [1.62, 9.13, 6.96], "Sc90": [6.76, 10.26, 0.19], "Sc91": [7.28, 4.61, 8.44], "Sc92": [1.68, 3.15, 1.28], "Sc93": [10.01, 9.87, 9.41], "Sc94": [1.87, 1.11, 9.23], "Sc95": [1.27, 7.26, 10.09], "Sc96": [8.44, 5.31, 6.04], "Sc97": [4.36, 5.07, 1.99], "Sc98": [3.74, 8.54, 0.66], "Sc99": [0.73, 1.2, 3.98], "Sc100": [2.01, 4.13, 7.79], "Sc101": [3.73, 1.02, 1.32], "Sc102": [9.27, 10.05, 6.22], "Sc103": [10.61, 6.81, 7.54], "Sc104": [2.6, 6.42, 5.29], "P105": [10.22, 4.27, 10.02]}}, "gap_in_hse06_ev": 5.51, "gap_in_r2scan_ev": 4.24, "levels": [{"charges": "+2/+1", "above_valence_edge_in_hse06_ev": 4.72, "below_conduction_edge_in_hse06_ev": 0.79, "above_valence_edge_in_r2scan_ev": 3.88}, {"charges": "+1/0", "above_valence_edge_in_hse06_ev": 2.43, "below_conduction_edge_in_hse06_ev": 3.08, "above_valence_edge_in_r2scan_ev": 1.81}, {"charges": "0/−1", "above_valence_edge_in_hse06_ev": 4.61, "below_conduction_edge_in_hse06_ev": 0.9, "above_valence_edge_in_r2scan_ev": 3.79}, {"charges": "+2/0", "above_valence_edge_in_hse06_ev": 3.58, "below_conduction_edge_in_hse06_ev": 1.93, "above_valence_edge_in_r2scan_ev": 2.85}], "vertical_levels": [{"from_charge": "+1", "to_charge": "+2", "above_valence_edge_in_hse06_ev": 2.04, "below_conduction_edge_in_hse06_ev": 3.47}, {"from_charge": "+1", "to_charge": "0", "above_valence_edge_in_hse06_ev": 5.11, "below_conduction_edge_in_hse06_ev": 0.4}, {"from_charge": "0", "to_charge": "+1", "above_valence_edge_in_hse06_ev": 0.71, "below_conduction_edge_in_hse06_ev": 4.8}, {"from_charge": "−1", "to_charge": "0", "above_valence_edge_in_hse06_ev": 2.03, "below_conduction_edge_in_hse06_ev": 3.48}], "u_by_charge_in_hse06_ev": {"+1": -2.28, "0": 2.18}, "states_in_hse06": [{"charge": "+2", "unpaired_electrons": 0, "lowest_of_the_charges_tried_at_fermi_levels": "below 3.58 eV", "formation_energy_in_r2scan_ev": 1.1, "correction_included_in_hse06_ev": 0.24, "bonds_of_the_added_P": "O at 1.53, O at 1.54, O at 1.55, O at 1.58 Å", "unpaired_electrons_tried_in_either_method": [0], "starts": {"HSE06": 2, "r²SCAN": 11}, "largest_force_ev_per_angstrom": 0.031, "relaxed_positions_of_atoms_that_moved_over_0.15_angstrom": {"O11": [8.53, 6.49, 7.7], "O17": [8.25, 1.01, 7.17], "O18": [8.79, 2.12, 9.76], "O21": [8.82, 4.8, 10.3], "O23": [3.84, 9.85, 2.48], "O24": [2.76, 8.74, 5.51], "O35": [0.94, 2.68, 8.48], "O36": [5.55, 4.64, 0.22], "O37": [4.37, 6.55, 6.12], "O46": [0.31, 5.18, 9.05], "O48": [1.94, 4.3, 5.66], "O49": [3.46, 2.29, 8.07], "O52": [6.52, 4.9, 6.56], "O53": [8.77, 3.72, 7.27], "O54": [1.92, 6.34, 7.32], "O57": [10.69, 3.91, 0.16], "Sc68": [2.31, 9.06, 3.56], "Sc71": [9.1, 7.81, 0.72], "Sc82": [6.15, 6.9, 0.09], "Sc85": [7.29, 3.74, -0.21], "Sc86": [1.08, 6.36, 2.02], "Sc89": [1.45, 9.36, 7.02], "Sc91": [7.28, 4.58, 8.3], "Sc95": [1.39, 7.46, 10.19], "Sc98": [3.74, 8.61, 0.86], "Sc104": [2.5, 6.33, 5.37], "P105": [10.36, 4.77, 10.46]}}, {"charge": "+1", "unpaired_electrons": 1, "carriers": "on or beside the defect", "formation_energy_in_r2scan_ev": 4.98, "correction_included_in_hse06_ev": 0.02, "bonds_of_the_added_P": "O at 1.62, O at 1.65, O at 1.67, O at 1.72 Å", "atoms_with_most_spin": [{"atom": "P105", "spin": 0.46}, {"atom": "O46", "spin": 0.14, "from_the_added_atom_angstrom": 1.7, "bonds": "P at 1.72, Sc at 2.20, Sc at 2.25, Sc at 2.34 Å"}, {"atom": "O57", "spin": 0.14, "from_the_added_atom_angstrom": 1.7, "bonds": "P at 1.67, Sc at 2.13, Sc at 2.27 Å"}], "other_minima": [{"uncorrected_energy_over_this_in_hse06_ev": -0.28, "unpaired_electrons": 1, "carriers": "some trapped elsewhere in the film"}], "unpaired_electrons_tried_in_either_method": [1], "starts": {"HSE06": 2, "r²SCAN": 23}, "largest_force_ev_per_angstrom": 0.019, "relaxed_positions_of_atoms_that_moved_over_0.15_angstrom": {"O11": [8.5, 6.56, 7.69], "O18": [8.83, 2.16, 9.78], "O21": [8.78, 4.88, 10.33], "O24": [2.78, 8.74, 5.45], "O35": [1.06, 2.73, 8.44], "O36": [5.55, 4.65, 0.24], "O39": [2.9, -0.52, 8.37], "O46": [0.41, 5.5, 9.01], "O49": [3.68, 2.04, 8.2], "O52": [6.55, 4.86, 6.59], "O53": [8.88, 3.82, 7.35], "O54": [1.97, 6.5, 7.27], "O57": [10.62, 3.82, 0.43], "Sc68": [2.31, 9.03, 3.49], "Sc82": [6.14, 6.89, 0.1], "Sc85": [7.32, 3.79, -0.17], "Sc89": [1.46, 9.37, 6.98], "Sc94": [2.07, 1.18, 9.23], "Sc100": [1.91, 4.42, 7.74], "P105": [10.38, 4.61, 10.37]}}, {"charge": "0", "unpaired_electrons": 0, "carriers": "on or beside the defect", "lowest_of_the_charges_tried_at_fermi_levels": "above 3.58 eV and below 4.61 eV", "formation_energy_in_r2scan_ev": 6.79, "bonds_of_the_added_P": "O at 1.60, O at 1.66, O at 1.68 Å", "other_minima": [{"uncorrected_energy_over_this_in_hse06_ev": 0.3, "unpaired_electrons": 0}, {"uncorrected_energy_over_this_in_hse06_ev": 0.53, "unpaired_electrons": 0}], "unpaired_electrons_tried_in_either_method": [0, 2], "starts": {"HSE06": 4, "r²SCAN": 38}, "largest_force_ev_per_angstrom": 0.007, "relaxed_positions_of_atoms_that_moved_over_0.15_angstrom": {"O1": [8.02, 3.15, 1.58], "O7": [10.79, 8.71, 5.86], "O21": [7.73, 5.1, 10.4], "O22": [0.22, 7.99, 8.58], "O24": [2.85, 8.65, 5.39], "O26": [4.75, 6.79, 1.19], "O32": [3.76, 4.64, 8.79], "O35": [0.9, 2.6, 8.51], "O36": [5.35, 3.89, 0.46], "O39": [2.89, -0.61, 8.3], "O41": [6.02, 6.34, 9.0], "O46": [0.96, 5.2, 9.23], "O47": [0.18, -0.23, 8.03], "O49": [3.38, 2.12, 8.1], "O53": [9.21, 4.4, 7.68], "O54": [1.99, 6.77, 7.26], "O55": [10.42, 2.59, 5.89], "O57": [11.0, 3.77, 0.29], "Sc70": [6.2, 2.57, 2.59], "Sc73": [4.48, 2.99, 9.7], "Sc82": [6.32, 6.95, -0.04], "Sc83": [9.85, 2.53, 7.88], "Sc86": [1.08, 6.26, 2.01], "Sc89": [1.49, 8.91, 7.07], "Sc91": [7.26, 4.8, 8.45], "Sc92": [1.86, 3.13, 1.3], "Sc93": [9.97, 9.72, 9.39], "Sc94": [1.82, 0.94, 9.16], "Sc100": [2.23, 3.86, 7.77], "Sc103": [10.5, 6.26, 7.75], "P105": [10.6, 4.54, 10.39]}}, {"charge": "−1", "unpaired_electrons": 1, "carriers": "on or beside the defect", "lowest_of_the_charges_tried_at_fermi_levels": "above 4.61 eV", "formation_energy_in_r2scan_ev": 10.57, "correction_included_in_hse06_ev": 0.11, "bonds_of_the_added_P": "O at 1.59, O at 1.66, Sc at 3.01 Å", "atoms_with_most_spin": [{"atom": "P105", "spin": 0.6}, {"atom": "O57", "spin": 0.1, "from_the_added_atom_angstrom": 1.6, "bonds": "P at 1.59, Sc at 2.04, Sc at 2.25 Å"}], "unpaired_electrons_tried_in_either_method": [1], "starts": {"HSE06": 2, "r²SCAN": 27}, "largest_force_ev_per_angstrom": 0.038, "relaxed_positions_of_atoms_that_moved_over_0.15_angstrom": {"O3": [10.28, 5.97, 5.84], "O7": [10.81, 8.79, 5.76], "O11": [8.14, 6.74, 7.47], "O21": [7.68, 5.13, 10.29], "O22": [0.1, 7.98, 8.39], "O26": [4.79, 6.81, 1.22], "O29": [10.67, 8.9, -0.12], "O32": [3.72, 4.68, 8.79], "O33": [10.77, 6.2, 0.33], "O35": [0.86, 2.59, 8.61], "O36": [5.35, 3.91, 0.47], "O39": [2.88, -0.58, 8.31], "O41": [5.96, 6.38, 9.02], "O42": [3.08, 1.87, 10.85], "O46": [0.87, 5.38, 8.75], "O47": [0.15, -0.22, 8.02], "O49": [3.35, 2.14, 8.13], "O51": [1.93, 8.1, 1.47], "O52": [6.65, 4.46, 6.45], "O53": [9.02, 4.41, 7.76], "O54": [2.31, 7.09, 7.3], "O55": [10.36, 2.73, 6.02], "O57": [10.87, 3.56, 0.64], "O62": [3.92, 2.81, 2.51], "Sc66": [9.52, 1.76, 0.56], "Sc70": [6.21, 2.56, 2.61], "Sc73": [4.43, 3.0, 9.71], "Sc82": [6.34, 6.97, -0.04], "Sc83": [9.81, 2.59, 7.97], "Sc86": [1.16, 6.3, 2.05], "Sc88": [7.13, 8.07, 8.47], "Sc89": [1.5, 8.98, 6.99], "Sc91": [7.07, 4.8, 8.39], "Sc92": [1.92, 3.09, 1.38], "Sc93": [9.97, 9.67, 9.36], "Sc94": [1.81, 0.96, 9.2], "Sc95": [1.33, 7.06, 9.74], "Sc96": [8.27, 5.34, 5.88], "Sc100": [2.09, 3.96, 7.85], "Sc101": [3.71, 0.89, 1.4], "Sc102": [9.39, 10.15, 6.22], "Sc103": [10.15, 6.2, 7.8], "P105": [10.18, 4.35, 11.03]}}]}